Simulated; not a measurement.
{"formula": "Ni2GeSe3", "space_group": "Cc", "property": "band gap", "method": {"name": "HSE06, without phonons or spin–orbit coupling", "program": "dft", "known_error": "In our tests HSE06 closed several narrow gaps, of up to 0.3 eV, and an optical one of 0.75 eV. A zero can also be false where the real crystal has a lower symmetry."}, "notes": ["The calculation keeps the crystal's symmetry, so it could miss a gap that needs orbitals or charges to order, or atoms to pair."], "values": {"band_gap_eV": 0.0}, "structure": {"cell": {"a": 6.724, "b": 11.619, "c": 6.624, "beta": 109.8}, "sites": [["Ni", "4a", 0, 0.0844, 0], ["Ni", "4a", 0.0066, 0.2497, 0.5069], ["Ge", "4a", 0.0182, 0.4097, 0.0241], ["Se", "4a", 0.3659, 0.0924, 0.1202], ["Se", "4a", 0.3695, 0.2638, 0.6385], ["Se", "4a", 0.4081, 0.418, 0.1335]], "relaxed_in": "r²SCAN", "starting_structure": "a calculated one from the Alexandria database"}, "ground_state": {"method": "r²SCAN", "program": "dft", "energy_above_hull_meV_per_atom": 137, "band_gap_eV": 0.0, "magnetic_order": "none"}, "run_times": {"this_property": ["HSE06 single point with band energies (12 atoms, 4×4×4 k-mesh, bands at 11 k-points): 92 s on 16 vCPUs (Intel Xeon).", "HSE06 single point (12 atoms, 4×4×4 k-mesh): 89 s on 16 vCPUs (Intel Xeon).", "Together these used 48 vCPU-minutes."]}}